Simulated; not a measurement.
{"formula": "InCr2VO6", "space_group": "R3", "property": "shifts of the vibrations at Γ with pressure", "method": {"name": "harmonic modes at Γ, from force constants by displacements in r²SCAN+U, in cells with 2% less and more volume, with the shape and atoms relaxed, in the same magnetic order", "program": "The DFT code, with our own scripts for the modes and their slopes", "known_error": "We haven't tested a magnet's slopes against measurement, but in 14 insulators without moments, half of 62 measured slopes, all under 10 cm⁻¹ per GPa, were met within 0.4."}, "notes": ["A Grüneisen parameter is −d ln ν/d ln V, and a slope is that times the frequency over the bulk modulus, both at zero pressure and 0 K.", "In our tests, two codes' Grüneisen parameters differed by up to 0.15 for lines above 170 cm⁻¹, and mostly by up to 0.4 for those from 90 to 150, and none under 90 was compared. For a line near 90 cm⁻¹ that pressure softens fast, they were −5.9 and −4.4.", "Polar modes are taken at their transverse frequencies.", "The remaining notes are on the crystal's structure and ground state.", "In our tests on oxides, the gap in r²SCAN with a U missed measured ones by 0.5 eV on average, and was about as often too wide as too narrow.", "r²SCAN+U can choose the wrong magnetic order, or give one to a crystal that really has none."], "structure": {"cell": {"a": 5.143, "c": 13.78}, "sites": [["In", "3a", 0, 0, 0], ["Cr", "3a", 0, 0, 0.2084], ["Cr", "3a", 0, 0, 0.7143], ["V", "3a", 0, 0, 0.5104], ["O", "9b", 0.0306, 0.3488, 0.7843], ["O", "9b", 0.0584, 0.6983, 0.2796]], "relaxed_in": "r²SCAN+U (U = 1 eV on Cr and 1 eV on V)", "starting_structure": "a calculated one from the Alexandria database"}, "values": {"highest_mode_slope_cm-1_per_GPa": 4.9, "highest_mode_gruneisen_parameter": 1.57, "least_gruneisen_parameter_of_modes_from_50_cm-1": 0.47, "modes": [{"frequency_cm-1": 167, "symmetry": "A", "allowed_in": "Raman and infrared", "gruneisen_parameter": 0.8, "slope_cm-1_per_GPa": 0.7, "kinetic_energy_and_motion": "In 60%, Cr 19%"}, {"frequency_cm-1": 203, "symmetry": "E", "allowed_in": "Raman and infrared", "gruneisen_parameter": 1.07, "slope_cm-1_per_GPa": 1.0, "kinetic_energy_and_motion": "In 57%, O 19%"}, {"frequency_cm-1": 268, "symmetry": "A", "allowed_in": "Raman and infrared", "gruneisen_parameter": 0.87, "slope_cm-1_per_GPa": 1.1, "kinetic_energy_and_motion": "V 46%, Cr 43%"}, {"frequency_cm-1": 277, "symmetry": "E", "allowed_in": "Raman and infrared", "gruneisen_parameter": 1.3, "slope_cm-1_per_GPa": 1.7, "kinetic_energy_and_motion": "Cr 43%, V 42%"}, {"frequency_cm-1": 307, "symmetry": "E", "allowed_in": "Raman and infrared", "gruneisen_parameter": 0.47, "slope_cm-1_per_GPa": 0.7, "kinetic_energy_and_motion": "O 88%"}, {"frequency_cm-1": 348, "symmetry": "E", "allowed_in": "Raman and infrared", "gruneisen_parameter": 1.58, "slope_cm-1_per_GPa": 2.6, "kinetic_energy_and_motion": "Cr 56%, O 35%"}, {"frequency_cm-1": 358, "symmetry": "A", "allowed_in": "Raman and infrared", "gruneisen_parameter": 0.86, "slope_cm-1_per_GPa": 1.4, "kinetic_energy_and_motion": "O 60%, Cr 39%"}, {"frequency_cm-1": 366, "symmetry": "E", "allowed_in": "Raman and infrared", "gruneisen_parameter": 1.01, "slope_cm-1_per_GPa": 1.7, "kinetic_energy_and_motion": "O 57%, Cr 26%, V 16%"}, {"frequency_cm-1": 395, "symmetry": "A", "allowed_in": "Raman and infrared", "gruneisen_parameter": 1.01, "slope_cm-1_per_GPa": 1.9, "kinetic_energy_and_motion": "Cr 58%, V 20%, O 19%"}, {"frequency_cm-1": 427, "symmetry": "A", "allowed_in": "Raman and infrared", "gruneisen_parameter": 1.03, "slope_cm-1_per_GPa": 2.1, "kinetic_energy_and_motion": "O 90%"}, {"frequency_cm-1": 439, "symmetry": "E", "allowed_in": "Raman and infrared", "gruneisen_parameter": 1.38, "slope_cm-1_per_GPa": 2.9, "kinetic_energy_and_motion": "O 88%"}, {"frequency_cm-1": 491, "symmetry": "E", "allowed_in": "Raman and infrared", "gruneisen_parameter": 2.05, "slope_cm-1_per_GPa": 4.7, "kinetic_energy_and_motion": "O 84%; stretches Cr–O"}, {"frequency_cm-1": 499, "symmetry": "A", "allowed_in": "Raman and infrared", "gruneisen_parameter": 1.97, "slope_cm-1_per_GPa": 4.6, "kinetic_energy_and_motion": "O 92%"}, {"frequency_cm-1": 509, "symmetry": "A", "allowed_in": "Raman and infrared", "gruneisen_parameter": 1.81, "slope_cm-1_per_GPa": 4.3, "kinetic_energy_and_motion": "O 95%; stretches Cr–O"}, {"frequency_cm-1": 552, "symmetry": "E", "allowed_in": "Raman and infrared", "gruneisen_parameter": 1.98, "slope_cm-1_per_GPa": 5.2, "kinetic_energy_and_motion": "O 95%; stretches Cr–O"}, {"frequency_cm-1": 604, "symmetry": "E", "allowed_in": "Raman and infrared", "gruneisen_parameter": 1.64, "slope_cm-1_per_GPa": 4.7, "kinetic_energy_and_motion": "O 96%; stretches Cr–O"}, {"frequency_cm-1": 607, "symmetry": "A", "allowed_in": "Raman and infrared", "gruneisen_parameter": 1.14, "slope_cm-1_per_GPa": 3.3, "kinetic_energy_and_motion": "O 100%; stretches V–O and Cr–O"}, {"frequency_cm-1": 659, "symmetry": "A", "allowed_in": "Raman and infrared", "gruneisen_parameter": 1.57, "slope_cm-1_per_GPa": 4.9, "kinetic_energy_and_motion": "O 99%; stretches Cr–O"}], "bulk_modulus_GPa": 212, "percent_change_of_axes_for_1_percent_of_volume": {"a": 0.28, "c": 0.44}}, "ground_state": {"method": "r²SCAN+U", "program": "dft", "energy_above_hull_meV_per_atom": 40, "magnetic_order": "antiferromagnetic"}, "notes_on_the_results": {"notes": ["A separate calculation of its harmonic spectrum, by frozen waves, found no imaginary mode at its own wavevectors."]}, "run_times": {"this_property": ["r²SCAN+U relaxation in a fixed cell, 5 runs (20 atoms, 242 k-points, spin-polarised): from 29 s (2 steps) to 48 s (4 steps) on 16 vCPUs (AMD EPYC), summing to 3.1 min.", "r²SCAN+U finite-difference Γ-point phonons with their ground state, 3 runs (20 atoms, 81 k-points, spin-polarised): 7.4 to 8.6 min each on 16 vCPUs (Intel Xeon), summing to 24 min.", "Together these used 7.3 vCPU-hours."]}}